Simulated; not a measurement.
{"formula": "Sn5O2(PO4)2", "space_group": "P-1", "property": "large polarons", "method": {"name": "r²SCAN, by Fröhlich's model and Feynman's solution of it, from the band masses, the Born charges and the vibrations at Γ", "program": "dft", "known_error": "In our tests on six simple semiconductors and halides, the electrons' coupling lay within 20% of the value that follows from measurements in five (listed by Devreese, arXiv:cond-mat/0004497) and was half of it in CuCl (whose measured phonon we took from memory), and holes, edges of d or f bands and compounds of Pb, Bi or Po weren't tested."}, "notes": ["Spin–orbit coupling is left out. Where an edge is made of the levels of Sn, other than s levels, it can change that carrier's mass severalfold, and the other values change with the mass.", "Masses are in electron masses, at the polar phonons' energy from each band edge, and α is the Fröhlich coupling. The model leaves out short-range forces, which can trap a carrier whatever its α.", "Here k is in the reciprocal vectors of the cell that is given.", "The remaining notes are on the crystal's structure and ground state.", "The gap in r²SCAN is typically 20 to 30% too narrow, by our tests."], "values": {"electron_frohlich_coupling": 3.37, "electron_polaron_binding_meV": 160, "electron_polaron_mass_m_e": 2.8, "hole_frohlich_coupling": 3.81, "hole_polaron_binding_meV": 185, "hole_polaron_mass_m_e": null, "mean_longitudinal_polar_phonon_meV": 46}, "structure": {"cell": {"a": 7.209, "b": 7.233, "c": 12.994, "alpha": 88.56, "beta": 86.54, "gamma": 61.73}, "sites": [["Sn", "2i", -0.0023, 0.3064, 0.3349], ["Sn", "2i", 0.062, 0.7664, 0.3684], ["Sn", "2i", 0.1964, 0.194, 0.8819], ["Sn", "2i", 0.325, 0.6928, 0.1249], ["Sn", "2i", 0.4432, 0.7828, 0.6414], ["P", "2i", 0.0617, 0.8029, 0.8954], ["P", "2i", 0.4768, 0.2385, 0.6223], ["O", "2i", 0.061, 0.7084, 0.212], ["O", "2i", 0.0792, 0.7089, 0.0062], ["O", "2i", 0.1112, 0.6266, 0.8172], ["O", "2i", 0.1154, 0.9093, 0.6494], ["O", "2i", 0.1673, 0.025, 0.1144], ["O", "2i", 0.2232, 0.8839, 0.8808], ["O", "2i", 0.3194, 0.4737, 0.6134], ["O", "2i", 0.3473, 0.7908, 0.3051], ["O", "2i", 0.3582, 0.1197, 0.6655], ["O", "2i", 0.4105, 0.8519, 0.4824]], "relaxed_in": "r²SCAN", "starting_structure": "a calculated one from the Materials Project"}, "ground_state": {"method": "r²SCAN", "program": "dft", "energy_above_hull_meV_per_atom": 0, "magnetic_order": "none"}, "notes_on_the_results": {"notes": ["ε∞ is 3.91 and ε₀ is 10.0, and 1/ε∞ − 1/ε₀, as a mean over directions, is 0.155. The longitudinal polar modes that screen most lie between 17 and 131 meV. One mean stands for them only roughly.", "Electrons, at the zone-boundary point k = (0, 0, 0.5): the conductivity mass is 0.91, and α uses ⟨√m⟩² = 1.3. Summed over the polar modes, α is 3.37, and with a mean phonon of 45 meV the length √(ħ/2mω) is 8.2 Å. The polaron is bound by 160 meV, and its mass is 2.8. With the band's anisotropy, the coupling adds to the polaron's mass, to first order, as α = 4.72 would in a round band. By direction and band, the masses run from about 0.48 to 42 or more, so one mass stands for them only roughly.", "Holes, at the zone-boundary point k = (0, 0, 0.5): the conductivity mass is 1.5, and α uses ⟨√m⟩² = 1.7. Summed over the polar modes, α is 3.81, and with a mean phonon of 46 meV the length √(ħ/2mω) is 7.0 Å. The polaron is bound by 185 meV, and its mass is 4.8. With the band's anisotropy, the coupling adds to the polaron's mass, to first order, as α = 5.10 would in a round band. By direction and band, the masses run from about 0.55 to 5.1 or more, so one mass stands for them only roughly. The band is no ellipsoid, and by a rough estimate its warping could change the polaron's mass by over a fifth. So the polaron's mass counts as no value.", "Each band within 0.12 eV of an edge is calculated out to 0.4 Å⁻¹ from it, and interpolated smoothly between the calculated directions. The conductivity mass is from the carriers' mean squared speed in those bands, by Boltzmann's weights. Their kT is set to two fifths of the phonons' energy, so that a parabolic band's current would be carried at that energy.", "For the coupling and the range of masses, a band is taken as a parabola in each direction, which understates α and the polaron's mass where it flattens further out. Where it doesn't reach the phonons' energy, the parabola is fitted where it comes nearest to that, and is rough. In the coupling, a split-off band counts by its Boltzmann factor at 300 K, or is left out if it's over 0.04 eV away and flat in some direction. A polaron's mass is the conductivity mass times the factor that Feynman's whole solution gives for the ellipsoid that best fits its band."]}, "run_times": {"this_property": ["r²SCAN DFPT Γ-point phonons, permittivity and Born charges with their ground state (34 atoms, 18 k-points, further k-points of its own for the field's response): 2.5 min on 16 vCPUs (AMD EPYC).", "r²SCAN single point with band energies, 5 runs (34 atoms, 18 k-points): from 13 s (bands at 7 k-points) to 73 s (bands at 189 k-points) on 16 vCPUs (AMD EPYC), summing to 2.3 min.", "r²SCAN single point with band energies (34 atoms, 18 k-points, bands at 190 k-points): 57 s on 16 vCPUs (Intel Xeon).", "Together these used 91 vCPU-minutes."]}}